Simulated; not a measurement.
{"material": "amorphous SiO₂/largely crystalline HfO₂ with an oxide layer of 50% Lu and 50% Nd", "family": "dipole layers between amorphous silica and largely crystalline hafnia", "design": {"dopant": "Lu", "codopant": "Nd", "share": 50}, "added_cations_1e14_per_cm2": {"Lu": 3.63, "Nd": 3.63}, "method": "Learned potentials made this structure. NEP89 quenched the two films, and PET-MAD relaxed them, and then, with every mass set to 25 u, melted the middle of the stack at 5000 K, held it at 3200 K for 4.5 ps, cooled it to 1400 K in 9 ps and then to 100 K, and relaxed it. r²SCAN in our DFT code at 500 eV (PAW, Γ point, dipole correction) then relaxed it for up to 12 steps, towards 0.12 eV/Å. Atoms tagged 0 stayed where the potentials put them, and those tagged 2 moved as one body. The undoped stacks' and crystalline oxides' values were calculated beforehand in our DFT code, with the same PAW files. A threshold shift is the vacuum step of a blank, which is the same stack with a layer of HfO₂, less this stack's. The learned potential is poor for open 4f shells, so it melted La in place of Nd, and only the DFT relaxation tells the two apart. There Nd is trivalent, with its 4f electrons held in the core, so their levels are left out of the gap.", "check_against_measurements": "This method missed its check: for six elements, differences between mean shifts were 0.32 V off, where 0.25 was allowed and predicting no change gives 0.44. That supports a large change's direction, and not its size. The other quantities are unchecked. No measured shift was compared for Lu. No measured shift was compared for Nd.", "limits": "There is no silicon channel, gate metal or fixed charge, and the layer was put at the interface by hand. The potentials have no explicit long-range electrostatics. PET-MAD's energies favour large dipoles more than r²SCAN's do, so it probably exaggerates differences between layers. The slab's free faces can set its gap. The melt's height is fixed by an assumed volume for each oxide, which the added thickness mostly repeats.", "note": "This is one small glass. Its step scatters from glass to glass by 0.6 to 1.2 V, depending on the layer, so only the mean of many is a prediction. A state's shares are as our DFT code divides it among the atoms, and another division would give other shares.", "caution": "Some of these results are doubtful; see the notes after them.", "zero_of_the_shifts": "The blank only adds HfO₂ to HfO₂, which should shift nothing, yet its vacuum step lies 0.26 ± 0.05 V from that of the stack with no layer, for an unknown cause. So the zero of these shifts is unsure by about that much, and those from the blank were mostly more negative than the measured ones.", "threshold_shift_of_all_cells_V": {"mean": -0.295, "standard_error": 0.064, "cells": 128, "mean_from_the_stack_with_no_layer": -0.03}, "r2SCAN": {"vacuum_step_hafnia_less_silica_eV": -0.842, "slab_gap_eV": 4.254, "highest_filled_state_shares": {"O": 0.84, "Si": 0.01, "Hf": 0.01, "Lu": 0.13, "Nd": 0.01}, "lowest_empty_state_shares": {"O": 0.41, "Si": 0.0, "Hf": 0.57, "Lu": 0.01, "Nd": 0.01}, "threshold_shift_V": -0.651, "largest_force_left_eV_per_angstrom": 0.072, "dopants": {"Lu": {"effective_coordination_number": 5.43, "oxygen_bond_angstrom": 2.194, "share_of_its_oxygens_on_Si": 0.24, "share_of_its_oxygens_on_Hf": 0.76}, "Nd": {"effective_coordination_number": 5.94, "oxygen_bond_angstrom": 2.416, "share_of_its_oxygens_on_Si": 0.43, "share_of_its_oxygens_on_Hf": 0.62}}, "Si_O_Si_bridges": 42, "oxygens_on_one_Si": 12, "O_O_bonds": 0}, "HSE06_on_that_structure": {"vacuum_step_hafnia_less_silica_eV": -0.956, "slab_gap_eV": 5.362}, "structure_from_the_learned_potentials": {"cell_angstrom": [10.5, 10.5, 29.0], "elements": "O Si Si O O Si Si O O Si O O Si O O O O O Si O O O O O O O O O Si O O Si O O O Si Si O O O Si O O O Si O O Si O O Si Si Si O Si O O O O Si O O Si Si Si O Si Si O O O O Hf Hf O Hf Hf O O O Hf Hf O O O O O O O O O O Hf O O O Hf Hf Hf O O O O O O Hf O Hf O O O O O O O O O Hf Hf Hf O O O Hf O O O Hf O O Hf Hf Hf O O Hf O O Hf O O Hf O Hf O Lu Lu O O Lu Nd O O O O Nd O O O Nd Lu Nd O O", "tags": "10001011111010010011000010101010111011110000100001011100011010100010011012111211221212221212222112122111222112121122222121111112121121222211112211111111111111111111", "positions_angstrom": [[10.321, 0.127, 9.896], [2.773, 7.508, 5.995], [5.548, 6.995, 6.799], [3.584, 1.217, 7.74], [2.75, 1.542, 10.191], [3.217, 6.475, 8.506], [9.631, 5.467, 10.507], [10.394, 6.07, 11.758], [4.64, 10.187, 9.712], [6.732, 9.041, 13.196], [8.115, 2.434, 9.294], [2.497, 7.604, 7.595], [2.61, 1.306, 11.805], [8.548, 8.969, 5.837], [0.393, 4.509, 6.574], [6.122, 8.142, 10.096], [6.854, 7.806, 7.311], [10.115, 5.268, 8.937], [4.018, 1.119, 9.286], [4.798, 6.108, 12.01], [9.142, 8.653, 8.408], [6.147, 5.694, 6.038], [2.276, 0.732, 5.608], [8.913, 0.657, 7.375], [8.266, 6.298, 10.296], [10.33, 0.14, 5.23], [1.79, 10.397, 11.876], [8.212, 4.478, 7.281], [6.106, 9.741, 10.266], [4.796, 1.503, 5.458], [9.204, 3.938, 11.072], [2.027, 4.667, 6.528], [2.986, 6.605, 10.11], [7.545, 2.198, 12.029], [5.246, 2.115, 9.681], [0.05, 9.358, 8.828], [5.374, 3.689, 9.469], [4.006, 1.388, 12.539], [6.309, 9.953, 11.879], [9.962, 9.416, 12.246], [6.69, 4.342, 6.738], [7.545, 0.778, 5.114], [4.416, 7.71, 5.843], [2.776, 3.269, 6.118], [9.63, 9.434, 13.854], [5.593, 3.934, 7.881], [2.401, 5.958, 5.56], [9.656, 5.201, 7.39], [9.346, 6.672, 6.779], [10.257, 0.238, 14.586], [8.824, 0.057, 5.842], [2.042, 3.798, 13.337], [0.535, 9.735, 11.107], [0.851, 8.526, 10.011], [1.202, 10.078, 5.935], [2.55, 5.073, 8.016], [4.798, 6.534, 8.16], [7.863, 1.864, 15.133], [4.093, 4.365, 10.131], [6.364, 1.635, 5.871], [6.617, 4.218, 10.427], [6.475, 1.238, 7.453], [7.854, 3.102, 10.755], [3.366, 1.736, 6.225], [7.773, 1.135, 8.437], [0.888, 9.844, 7.526], [3.57, 5.507, 11.166], [8.456, 7.984, 7.103], [6.737, 3.186, 5.626], [2.59, 4.876, 12.267], [7.311, 10.48, 9.49], [1.851, 8.677, 5.342], [4.618, 8.882, 19.806], [4.636, 2.177, 23.46], [4.509, 7.074, 19.103], [6.203, 5.977, 18.408], [3.391, 10.388, 16.841], [2.885, 1.029, 23.884], [7.8, 4.696, 17.978], [1.591, 0.165, 17.719], [2.883, 10.095, 22.357], [6.389, 10.093, 22.355], [0.65, 4.381, 13.956], [4.636, 3.43, 21.878], [7.901, 10.056, 18.025], [6.388, 8.72, 23.825], [9.886, 8.72, 23.836], [8.147, 8.682, 21.874], [2.915, 9.813, 20.187], [2.884, 6.282, 23.885], [6.021, 6.616, 16.591], [4.636, 0.706, 22.069], [9.884, 4.84, 22.361], [8.136, 5.958, 22.065], [6.387, 1.028, 23.883], [2.596, 2.057, 20.022], [7.923, 3.439, 19.686], [4.636, 7.428, 23.457], [4.058, 3.294, 16.437], [1.128, 8.682, 21.874], [8.138, 3.432, 21.876], [6.381, 4.663, 20.203], [5.886, 3.576, 15.699], [9.665, 5.551, 16.135], [1.135, 0.709, 22.068], [2.882, 4.841, 22.363], [4.634, 5.955, 22.07], [1.266, 0.509, 19.66], [7.583, 7.152, 19.211], [6.387, 3.47, 23.831], [9.984, 2.881, 16.099], [8.138, 0.709, 22.065], [3.105, 5.517, 16.211], [9.977, 10.191, 20.268], [1.135, 3.431, 21.881], [2.882, 8.721, 23.825], [6.386, 6.28, 23.884], [8.138, 2.176, 23.459], [6.386, 4.842, 22.36], [6.568, 6.612, 11.132], [4.637, 8.68, 21.874], [0.051, 2.046, 19.086], [2.309, 3.39, 17.695], [6.38, 0.823, 18.566], [9.886, 8.008, 14.481], [0.919, 5.334, 18.321], [6.384, 9.861, 20.182], [8.137, 7.428, 23.456], [9.717, 4.497, 20.105], [9.882, 3.468, 23.835], [8.515, 8.912, 19.544], [1.135, 3.642, 19.583], [1.132, 7.429, 23.458], [4.064, 1.302, 15.637], [9.883, 6.276, 23.886], [9.886, 10.09, 22.359], [9.886, 1.025, 23.886], [1.133, 5.956, 22.07], [4.399, 3.099, 19.76], [7.828, 2.178, 18.024], [7.117, 7.496, 12.822], [7.979, 3.746, 15.975], [2.886, 3.471, 23.836], [1.135, 2.175, 23.463], [4.71, 4.461, 18.194], [9.492, 6.176, 18.17], [2.986, 5.796, 18.274], [5.527, 9.229, 14.227], [4.68, 1.914, 18.05], [1.014, 4.393, 16.185], [4.537, 7.131, 15.066], [9.955, 8.155, 18.515], [3.242, 8.67, 16.044], [4.909, 9.836, 18.048], [1.596, 2.441, 12.496], [9.506, 2.355, 13.48], [2.927, 4.644, 20.196], [2.906, 3.48, 14.652], [8.009, 9.805, 13.831], [9.644, 0.767, 16.874], [9.69, 6.031, 13.815], [5.781, 1.408, 13.938], [8.321, 4.382, 14.117], [6.276, 2.105, 20.099]]}, "structure_after_r2SCAN": {"cell_angstrom": [10.5, 10.5, 29.0], "elements": "O Si Si O O Si Si O O Si O O Si O O O O O Si O O O O O O O O O Si O O Si O O O Si Si O O O Si O O O Si O O Si O O Si Si Si O Si O O O O Si O O Si Si Si O Si Si O O O O Hf Hf O Hf Hf O O O Hf Hf O O O O O O O O O O Hf O O O Hf Hf Hf O O O O O O Hf O Hf O O O O O O O O O Hf Hf Hf O O O Hf O O O Hf O O Hf Hf Hf O O Hf O O Hf O O Hf O Hf O Lu Lu O O Lu Nd O O O O Nd O O O Nd Lu Nd O O", "tags": "10001011111010010011000010101010111011110000100001011100011010100010011012111211221212221212222112122111222112121122222121111112121121222211112211111111111111111111", "positions_angstrom": [[10.331, 0.162, 9.843], [2.773, 7.508, 5.995], [5.548, 6.995, 6.799], [3.584, 1.217, 7.74], [2.658, 1.514, 10.091], [3.217, 6.475, 8.506], [9.588, 5.514, 10.464], [10.34, 6.217, 11.65], [4.634, 10.194, 9.695], [6.737, 9.044, 13.141], [8.106, 2.453, 9.265], [2.497, 7.604, 7.595], [2.521, 1.354, 11.711], [8.548, 8.969, 5.837], [0.393, 4.509, 6.574], [6.088, 8.131, 10.093], [6.854, 7.806, 7.311], [10.115, 5.268, 8.937], [3.99, 1.118, 9.283], [4.734, 6.197, 12.064], [9.142, 8.653, 8.408], [6.147, 5.694, 6.038], [2.276, 0.732, 5.608], [8.913, 0.657, 7.375], [8.197, 6.294, 10.192], [10.33, 0.14, 5.23], [1.78, 10.404, 11.866], [8.212, 4.478, 7.281], [6.098, 9.737, 10.235], [4.796, 1.503, 5.458], [9.171, 3.985, 11.055], [2.027, 4.667, 6.528], [2.979, 6.666, 10.1], [7.511, 2.192, 11.955], [5.186, 2.142, 9.691], [0.05, 9.358, 8.828], [5.351, 3.704, 9.462], [3.918, 1.569, 12.399], [6.32, 9.98, 11.837], [9.864, 9.526, 12.146], [6.69, 4.342, 6.738], [7.545, 0.778, 5.114], [4.416, 7.71, 5.843], [2.776, 3.269, 6.118], [9.6, 9.557, 13.763], [5.593, 3.934, 7.881], [2.401, 5.958, 5.56], [9.656, 5.201, 7.39], [9.346, 6.672, 6.779], [10.213, 0.4, 14.42], [8.824, 0.057, 5.842], [1.819, 3.81, 13.12], [0.515, 9.782, 11.077], [0.852, 8.55, 10.015], [1.202, 10.078, 5.935], [2.55, 5.073, 8.016], [4.798, 6.534, 8.16], [7.736, 1.897, 14.926], [4.117, 4.462, 10.118], [6.364, 1.635, 5.871], [6.595, 4.23, 10.415], [6.475, 1.238, 7.453], [7.838, 3.13, 10.718], [3.366, 1.736, 6.225], [7.773, 1.135, 8.437], [0.888, 9.844, 7.526], [3.548, 5.573, 11.157], [8.456, 7.984, 7.103], [6.737, 3.186, 5.626], [2.535, 4.896, 12.178], [7.309, 10.469, 9.468], [1.851, 8.677, 5.342], [4.528, 9.038, 19.387], [4.546, 2.36, 23.036], [4.42, 7.242, 18.664], [6.094, 6.133, 17.982], [3.224, 10.344, 16.411], [2.795, 1.212, 23.46], [7.697, 4.851, 17.587], [1.47, 0.275, 17.323], [2.793, 10.278, 21.933], [6.298, 10.276, 21.931], [0.424, 4.45, 13.642], [4.546, 3.613, 21.454], [7.812, 10.242, 17.629], [6.298, 8.903, 23.401], [9.796, 8.902, 23.412], [8.057, 8.865, 21.449], [2.832, 9.978, 19.764], [2.794, 6.464, 23.461], [5.974, 6.609, 16.114], [4.546, 0.888, 21.645], [9.793, 5.022, 21.937], [8.045, 6.141, 21.641], [6.297, 1.211, 23.459], [2.509, 2.23, 19.65], [7.819, 3.611, 19.294], [4.545, 7.611, 23.033], [3.9, 3.328, 16.086], [1.038, 8.865, 21.449], [8.048, 3.615, 21.452], [6.278, 4.84, 19.788], [5.696, 3.548, 15.25], [9.612, 5.74, 15.801], [1.045, 0.892, 21.644], [2.792, 5.024, 21.939], [4.544, 6.138, 21.646], [1.195, 0.679, 19.26], [7.441, 7.35, 18.785], [6.297, 3.653, 23.407], [9.805, 3.045, 15.742], [8.048, 0.892, 21.641], [3.05, 5.537, 15.754], [9.876, 10.394, 19.842], [1.044, 3.613, 21.457], [2.791, 8.904, 23.401], [6.295, 6.463, 23.46], [8.048, 2.358, 23.035], [6.295, 5.025, 21.936], [6.545, 6.592, 11.101], [4.547, 8.863, 21.449], [-0.024, 2.219, 18.66], [2.206, 3.533, 17.366], [6.265, 0.984, 18.17], [9.934, 8.143, 14.368], [0.842, 5.51, 17.933], [6.276, 10.038, 19.764], [8.047, 7.611, 23.032], [9.617, 4.684, 19.697], [9.791, 3.65, 23.411], [8.408, 9.083, 19.142], [1.059, 3.818, 19.196], [1.042, 7.612, 23.034], [3.982, 1.283, 15.308], [9.792, 6.459, 23.462], [9.796, 10.273, 21.935], [9.795, 1.208, 23.462], [1.043, 6.139, 21.646], [4.305, 3.283, 19.361], [7.717, 2.357, 17.638], [7.184, 7.507, 12.743], [7.727, 3.801, 15.677], [2.795, 3.653, 23.412], [1.045, 2.358, 23.039], [4.618, 4.608, 17.767], [9.401, 6.335, 17.82], [2.903, 5.975, 17.809], [5.467, 9.205, 14.086], [4.581, 2.08, 17.691], [0.878, 4.489, 15.859], [4.411, 7.095, 14.651], [9.863, 8.307, 18.171], [3.102, 8.564, 15.76], [4.777, 9.997, 17.637], [1.402, 2.472, 12.253], [9.42, 2.481, 13.369], [2.85, 4.839, 19.775], [2.538, 3.38, 14.481], [7.962, 9.835, 13.818], [9.55, 0.975, 16.637], [9.464, 6.196, 13.672], [5.751, 1.369, 13.741], [8.106, 4.498, 13.863], [6.191, 2.271, 19.704]]}, "notes_on_the_results": {"known_limit": "Where our DFT code holds a lanthanide's 4f shell in the core, it uses pslibrary's PAW files with an added f projector. That projector was set by agreement with VASP, so a repeat in VASP isn't wholly independent. "}, "run_times": ["melt and quench of 2 cells with the learned potential PET-MAD, 64 runs (164 atoms): 2,451 to 6,297 s each on 4 vCPUs (AMD EPYC, Intel Xeon).", "r²SCAN relaxation in our DFT code, 128 runs (164 atoms): 128 to 1,250 s each on 16 vCPUs (AMD EPYC, Intel Xeon).", "HSE06 single point in our DFT code, 4 runs (164 atoms): 422 to 1,020 s each on 16 vCPUs (AMD EPYC, Intel Xeon)."]}